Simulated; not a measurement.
{"formula": "Nb2Mn3Ga", "space_group": "C2", "property": "electric field gradients and quadrupole couplings", "method": {"name": "r²SCAN", "program": "dft", "known_error": "In our tests on 74 crystals, none a known magnet or with a U, 83 quadrupole couplings lay typically 10% from the measured ones, but small ones can be far off, and in four salts with nearly degenerate d orbitals Fe's Mössbauer splittings were mostly 1.6 to 3 times too large."}, "notes": ["The gradients are for atoms at rest. Vzz is the tensor's principal value of largest size. A coupling is the size of eQVzz/h, for the isotope's tabulated quadrupole moment Q (Stone, IAEA, INDC(NDS)-0833, 2021). A site's number counts its element's sites in the structure's order.", "The gradients are those of the magnetic state, whose order, uneven filling of the orbitals or slight distortion can give a site a gradient or an asymmetry that the structure's symmetry forbids. Where it makes a site's atoms differ, the largest is given. An NQR line leaves out the hyperfine field of that order, which would split it.", "The remaining notes are on the crystal's structure and ground state.", "A non-collinear magnetic order, of which none was calculated, may be lower.", "r²SCAN can give a metal moments that are too large, or that the real one lacks, and can choose the wrong order.", "r²SCAN's large moments on Mn made several metals' volumes over 5% too large in our tests."], "caution": "Some of these results are doubtful; see the notes after them.", "structure": {"cell": {"a": 8.713, "b": 4.934, "c": 5.104, "beta": 125.3}, "sites": [["Nb", "4c", 0.1274, 0, 0.3753], ["Mn", "2a", 0, 0.4903, 0], ["Mn", "4c", 0.2487, 0.2174, 0.9894], ["Ga", "2b", 0, 0.4899, 0.5]], "relaxed_in": "r²SCAN", "starting_structure": "a calculated one from the Alexandria database"}, "values": {"sites": {"Nb": {"Vzz_1e21_V_per_m2": 2.81, "asymmetry": 0.86, "isotope": "93Nb", "quadrupole_coupling_size_MHz": 21.7, "highest_NQR_line_MHz": 3.39}, "Mn1": {"Vzz_1e21_V_per_m2": -1.97, "asymmetry": 0.27, "isotope": "55Mn", "quadrupole_coupling_size_MHz": 15.7, "highest_NQR_line_MHz": 4.64}, "Mn2": {"Vzz_1e21_V_per_m2": -2.58, "asymmetry": 0.62, "isotope": "55Mn", "quadrupole_coupling_size_MHz": 20.6, "highest_NQR_line_MHz": 5.8}, "Ga": {"Vzz_1e21_V_per_m2": -2.69, "asymmetry": 0.15, "Vzz_axis": "at 34° to its shortest bond (to Mn)", "isotope": "69Ga", "quadrupole_coupling_size_MHz": 11.1, "highest_NQR_line_MHz": 5.58}}}, "ground_state": {"method": "r²SCAN", "program": "dft", "energy_above_hull_meV_per_atom": 15, "magnetic_order": "antiferromagnetic"}, "notes_on_the_results": {"notes": ["By Löwdin's projections, Ga's p orbital along the axis of Vzz holds 0.98 electrons, and the two across it 0.95 each on average. These counts move charge from anions to cations, so they compare only between sites with like neighbours, and to about 0.03 electron. In our tests an imbalance of under 0.2 electron followed the gradient poorly.", "At Nb, Mn1 and Mn2, a coarser mesh of k-points may change the gradient by up to a quarter, or by 0.04 × 10²¹ V/m² where it is small.", "Where the asymmetry is near 1, Vzz's sign and axis say little.", "The remaining notes are on the crystal's structure and ground state.", "The crystal's relaxation began in space group R-3m with 6 atoms in the primitive cell, and didn't keep that symmetry."]}, "run_times": {"this_property": ["r²SCAN single point with electric field gradients, 2 runs (12 atoms, spin-polarised): 63 s (490 k-points) and 1.8 min (1,080 k-points) on 16 vCPUs (AMD EPYC).", "r²SCAN single point (12 atoms, 512 k-points, spin-polarised): 67 s on 16 vCPUs (AMD EPYC).", "Together these used 64 vCPU-minutes."]}}